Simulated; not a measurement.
{"formula": "BeGeP2", "space_group": "I-42d", "property": "surface energy and band edges", "of": {"face": "(0 0 1)", "terminations": ["BeGe, with 2 P at 1.30 Å beneath it as cut", "2 P, with BeGe at 1.30 Å beneath it as cut"]}, "method": {"name": "r²SCAN on a slab", "program": "dft"}, "notes": ["The cut breaks 7.4 Be–P (2.17 Å) and 7.4 Ge–P (2.33 Å) bonds per nm², for the two new faces together.", "The slab's two sides differ, so its energy and stress are their means, and any pair of numbers is in the order of the terminations.", "The slab is bare and stoichiometric. A learned potential (PET-OMat) chose its cut.", "The remaining notes are on the crystal's structure and ground state.", "The gap in r²SCAN is typically 20 to 30% too narrow, by our tests."], "caution": "Some of these results are doubtful; see the notes after them.", "structure": {"cell": {"a": 5.185, "c": 10.399}, "sites": [["Be", "4a", 0, 0, 0], ["Ge", "4b", 0, 0, 0.5], ["P", "8d", 0.2245, 0.25, 0.125]], "relaxed_in": "r²SCAN", "starting_structure": "a calculated one from the Materials Project", "slab": {"atoms": 64, "thickness_A": 20.8, "surface_cell": {"a": 7.33, "b": 7.33, "gamma": 90.0}}}, "values": {"mean_surface_energy_J_per_m2": null, "ionisation_energy_eV": null, "electron_affinity_eV": null}, "ground_state": {"method": "r²SCAN", "program": "dft", "energy_above_hull_meV_per_atom": 0, "magnetic_order": "none"}, "notes_on_the_results": {"notes": ["As cut, the slab has an electric field inside, from a polar cut or from charge that passes between its sides, and it wasn't relaxed. Another termination of this face needn't have one. Such a field tilts a slab's levels, and makes its energy depend on its thickness. So its figures are unreliable, and none is given as a value."], "on_the_method": {"known_error": "None applies, since it gives no value."}}, "run_times": {"this_property": ["The learned potential PET-OMat, first guess at the structure, which DFT may not use (8 atoms): 8 s on 4 vCPUs (AMD EPYC).", "The learned potential PET-OMat, screening and relaxations of candidate slabs, 3 runs (at most 128 atoms): from 69 s (1 face) to 3.4 min (13 faces) on 16 vCPUs, summing to 5.8 min.", "r²SCAN relaxation in a fixed cell, 11 runs (cell with vacuum): from 15 s (24 atoms, 9 k-points, 5 steps) to 1.9 min (40 atoms, 42 k-points, 7 steps) on 16 vCPUs (AMD EPYC), summing to 8.1 min.", "r²SCAN single point, 12 runs: from 8 s (8 atoms, 112 k-points) to 88 s (8 atoms, 1,386 k-points) on 4 vCPUs (AMD EPYC), summing to 5.2 min.", "r²SCAN single point, 24 runs: from 8 s (24 atoms, 16 k-points, cell with vacuum) to 3.5 min (80 atoms, 54 k-points, cell with vacuum) on 16 vCPUs (AMD EPYC), summing to 23 min.", "r²SCAN single point with band energies, 4 runs (cell with vacuum): from 52 s (40 atoms, 25 k-points, bands at 20 k-points) to 1.9 min (80 atoms, 15 k-points, bands at 17 k-points) on 16 vCPUs (AMD EPYC), summing to 5.8 min.", "r²SCAN single point with band energies, 2 runs (8 atoms, bands at 1 k-point): 6 s (75 k-points) and 7 s (147 k-points) on 4 vCPUs (AMD EPYC).", "HSE06 single point with band energies (8 atoms, 147 k-points, bands at 1 k-point): 17 s on 16 vCPUs (AMD EPYC).", "HSE06 single point, 5 runs (cell with vacuum): from 2.4 min (24 atoms, 9 k-points) to 40 min (48 atoms, 8 k-points) on 16 vCPUs (AMD EPYC), summing to 79 min.", "Together these used 33 vCPU-hours.", "These runs were for 7 cuts of its faces together."]}}